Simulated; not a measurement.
{"formula": "SrLa2Ru", "space_group": "P-3m1", "property": "electric field gradients and quadrupole couplings", "method": {"name": "r²SCAN", "program": "dft", "known_error": "These runs use the DFT code's usual PAW data, as the ground state did."}, "notes": ["The gradients are for atoms at rest. Vzz is the tensor's principal value of largest size. A coupling is the size of eQVzz/h, for the isotope's tabulated quadrupole moment Q (Stone, IAEA, INDC(NDS)-0833, 2021).", "The gradients are those of the magnetic state, whose order, uneven filling of the orbitals or slight distortion can give a site a gradient or an asymmetry that the structure's symmetry forbids. Where it makes a site's atoms differ, the largest is given. An NQR line leaves out the hyperfine field of that order, which would split it."], "caution": "Some of these results are doubtful; see the notes after them.", "structure": {"cell": {"a": 4.227, "c": 9.817}, "sites": [["Sr", "1a", 0, 0, 0], ["La", "2d", "1/3", "2/3", 0.3517], ["Ru", "1b", 0, 0, 0.5]], "relaxed_in": "r²SCAN", "starting_structure": "a calculated one from the Alexandria database"}, "values": {"sites": {"Sr": {"Vzz_1e21_V_per_m2": 1.92, "asymmetry": 0.0, "isotope": "87Sr", "quadrupole_coupling_size_MHz": 14.1, "highest_NQR_line_MHz": 2.36}, "La": {"Vzz_1e21_V_per_m2": 5.17, "asymmetry": 0.0, "Vzz_axis": "along c", "isotope": "139La", "quadrupole_coupling_size_MHz": 25.8, "highest_NQR_line_MHz": 5.52}, "Ru": {"Vzz_1e21_V_per_m2": -3.9, "asymmetry": 0.0, "isotope": "101Ru", "quadrupole_coupling_size_MHz": 43.4, "highest_NQR_line_MHz": 13.0}}}, "ground_state": {"method": "r²SCAN", "program": "dft", "energy_above_hull_meV_per_atom": null, "magnetic_order": "ferromagnetic"}, "notes_on_the_results": {"notes": ["At Sr and Ru, a coarser mesh of k-points may change the gradient by up to a quarter, or by 0.04 × 10²¹ V/m² where it is small.", "The remaining notes are on the crystal's structure and ground state.", "DFT often gives a metal weak moments that the real one lacks, so this one's may not be real.", "We don't give the energy above the hull, which is in doubt."]}, "run_times": {"this_property": ["r²SCAN single point with electric field gradients (4 atoms, 6,561 k-points, spin-polarised): 4.1 min on 16 vCPUs (Intel Xeon).", "r²SCAN single point with electric field gradients on a coarser k-mesh as a check (4 atoms, 3,087 k-points, spin-polarised): 8.2 min on 4 vCPUs (Intel Xeon).", "Together these used 98 vCPU-minutes."]}}